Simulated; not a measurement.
{"formula": "MnCrAsO6", "space_group": "P4_2nm", "property": "band gap", "method": {"name": "HSE06, without phonons or spin–orbit coupling", "program": "dft", "known_error": "In our tests on 44 magnetic insulators of 3d metals, HSE06 missed the measured gap, mostly an edge of absorption, by 0.7 eV on average, and was usually too wide."}, "notes": ["The least direct gap is taken within one spin.", "HSE06's band edges were sought on its k-mesh, at points where the ground state's bands lie at or near their edges, and where its own levels pointed to a narrower gap. So a place that symmetry doesn't fix is usually taken from those bands, and is only rough.", "Coordinates of k are in the reciprocal axes of the conventional cell.", "The remaining notes are on the crystal's structure and ground state.", "r²SCAN+U can choose the wrong magnetic order, or give one to a crystal that really has none."], "values": {"band_gap_eV": 1.97, "gap_type": "between opposite spins", "valence_top_at": "A", "conduction_bottom_at": "near k = (0.5, 0.5, 0.17)", "least_direct_gap_eV": 2.61, "least_direct_gap_at": "Γ", "sizes_of_the_largest_moments_within_atomic_spheres_μB": {"Mn": 2.55, "Cr": 2.38}}, "structure": {"cell": {"a": 4.422, "c": 8.652}, "sites": [["Mn", "2a", 0, 0, 0], ["Cr", "2a", 0, 0, 0.3294], ["As", "2a", 0, 0, 0.6639], ["O", "4c", 0.1861, 0.1861, 0.8267], ["O", "4c", 0.1942, 0.1942, 0.5061], ["O", "4c", 0.2041, 0.2041, 0.1601]], "relaxed_in": "r²SCAN+U (U = 1.7 eV on Mn and 1 eV on Cr)", "starting_structure": "a calculated one from the Alexandria database"}, "ground_state": {"method": "r²SCAN+U", "program": "dft", "energy_above_hull_meV_per_atom": 1, "band_gap_eV": 0.75, "magnetic_order": "ferrimagnetic"}, "notes_on_the_results": {"notes": ["The valence top is in the spin of the negative moments, and the conduction bottom in the other.", "At their nearest, the two edges' k-points lie 0.24 Å⁻¹ apart."]}, "run_times": {"this_property": ["HSE06 single point with band energies (18 atoms, 75 k-points, bands at 6 k-points, spin-polarised): 67 s on 16 vCPUs (AMD EPYC)."]}}